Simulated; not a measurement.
{"formula": "LuSi", "space_group": "Cmcm", "property": "relaxed structure and ground state", "method": {"name": "BLYP", "program": "dft", "in_general": "The crystal is relaxed with density functional theory in a plane-wave PAW code, using BLYP, a GGA functional, with spin. DFT starts from a learned potential's guess (PET-MAD or PET-OMat) where that lies near the starting structure, and from the starting structure too where the guess goes far. A few collinear magnetic orders are tried wherever a moment survives, and the relaxation keeps the starting symmetry unless such an order lowers it. All this is at 0 K, for perfectly ordered crystals, without zero-point energy, spin–orbit coupling, a Hubbard U or long-range dispersion forces."}, "values": {"volume_Å3_per_atom": 20.86, "density_g_per_cm3": 8.08, "formation_energy_eV_per_atom": -0.619, "band_gap_eV": 0.0, "magnetic_order": "none"}, "structure": {"cell": {"a": 4.213, "b": 10.397, "c": 3.81}, "sites": [["Lu", "4c", 0, 0.1403, 0.25], ["Si", "4c", 0, 0.4192, 0.25]], "relaxed_in": "BLYP", "starting_structure": "a calculated one from the Materials Project", "before_relaxation": {"space_group": "Cmcm", "cell": {"a": 4.155, "b": 10.261, "c": 3.744}, "sites": [["Lu", "4c", 0, 0.1407, 0.25], ["Si", "4c", 0, 0.4216, 0.25]]}}, "notes_on_the_results": {"notes": ["Relaxed LuSi: space group Cmcm, 4 atoms in the primitive cell, 20.86 Å³ per atom, 8.08 g/cm³", "Neighbours: Lu has 7 Si (1 at 2.90, 4 at 2.91 and 2 at 3.12 Å) and 6 Lu (2 at 3.48 and 4 at 3.64 Å). Si has 2 Si at 2.54 Å (97° apart) and 7 Lu (1 at 2.90, 4 at 2.91 and 2 at 3.12 Å).", "Formation energy: −0.619 eV per atom, from hcp Lu (space group P6_3/mmc) and Si (space group Fd-3m).", "Magnetism: no moments. No lower state came from starting with parallel spins.", "Band gap (BLYP): none, so it is a metal. The density of states at the Fermi level, averaged over about 0.1 eV, is 0.48 per eV per atom."]}, "run_times": {"this_calculation": ["BLYP single point, 4 runs (4 atoms): from 3 s (120 k-points, spin-polarised) to 4 s (432 k-points, spin-polarised, light settings) on 4 vCPUs (AMD EPYC), summing to 14 s.", "BLYP relaxation (4 atoms, 480 k-points, 6 steps): 6 s on 4 vCPUs (AMD EPYC).", "BLYP relaxation (4 atoms, 2,600 k-points, 5 steps): 30 s on 16 vCPUs (AMD EPYC).", "BLYP single point with band energies (4 atoms, 576 k-points, bands at 415 k-points): 10 s on 4 vCPUs (AMD EPYC).", "Together these used 10 vCPU-minutes."]}}